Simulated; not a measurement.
{"formula": "NiWO4", "space_group": "P2/c", "property": "relaxed structure and ground state", "method": {"name": "revPBE+D3", "program": "dft", "in_general": "The crystal is relaxed with density functional theory in a plane-wave PAW code, using revPBE+D3, with spin. That is revPBE, a GGA functional, with the D3(BJ) correction for dispersion forces. DFT starts from a learned potential's guess (PET-MAD or PET-OMat) where that lies near the starting structure, and from the starting structure too where the guess goes far. A few collinear magnetic orders are tried wherever a moment survives, and the relaxation keeps the starting symmetry unless such an order lowers it. All this is at 0 K, for perfectly ordered crystals, without zero-point energy, spin–orbit coupling or a Hubbard U."}, "caution": "Some of these results are doubtful; see the notes after them.", "values": {"volume_Å3_per_atom": 10.71, "density_g_per_cm3": 7.92, "formation_energy_eV_per_atom": -1.562, "band_gap_eV": 1.19, "least_direct_gap_eV": 1.29, "magnetic_order": "antiferromagnetic", "net_spin_moment_μB_per_formula_unit": 0.0, "largest_atomic_spin_moment_μB": 1.51}, "structure": {"cell": {"a": 4.579, "b": 5.693, "c": 4.931, "beta": 89.83}, "sites": [["Ni", "2e", 0, 0.1552, 0.25], ["W", "2f", 0.5, 0.6784, 0.25], ["O", "4g", 0.2413, 0.1215, 0.5939], ["O", "4g", 0.2766, 0.3914, 0.0696]], "relaxed_in": "revPBE+D3", "starting_structure": "a measured one from the Crystallography Open Database", "before_relaxation": {"space_group": "P2/c", "cell": {"a": 4.599, "b": 5.661, "c": 4.907, "beta": 90.03}, "sites": [["Ni", "2e", 0, 0.1616, 0.25], ["W", "2f", 0.5, 0.6786, 0.25], ["O", "4g", 0.2356, 0.1228, 0.6047], ["O", "4g", 0.2759, 0.3895, 0.0796]]}}, "measured": ["Measured at an unlisted temperature: a = 4.599 Å, b = 5.661 Å, c = 4.907 Å and β = 90.03° (Weitzel, Zeitschrift für Kristallographie 144, 238, 1976; COD 8103678). The relaxed volume is 0.6% larger. In the measured cell, the relaxed fractional coordinates put every atom within 0.06 Å of its measured place."], "notes_on_the_results": {"notes": ["Relaxed NiWO₄: space group P2/c, 12 atoms in the primitive cell, 10.71 Å³ per atom, 7.92 g/cm³", "Neighbours: Ni has 6 O (2 at 2.04, 2 at 2.05 and 2 at 2.07 Å) [NiO₆ octahedron, angles 81 to 98°]. W has 6 O (2 at 1.82, 2 at 1.92 and 2 at 2.12 Å) [WO₆ octahedron, uneven bonds, angles 76 to 102°]. O1 has 1 W at 1.82 Å and 2 Ni at 2.04 and 2.07 Å. O2 has 2 W at 1.92 and 2.12 Å and 1 Ni at 2.05 Å. The shortest Ni–Ni distance is 3.03 Å, W–W 3.19 Å and Ni–W 3.49 Å.", "Formation energy: −1.562 eV per atom, from ferromagnetic fcc Ni (space group Fm-3m), bcc W (space group Im-3m) and O₂ molecules.", "D3's coefficients for Ni aren't steady in this crystal. As its lengths go from 85% to 102%, their change moves D3's energy by 15.5 meV per atom, by the program s-dftd3. In our tests of HSE06+D3, crystals in which it moved by over 8 meV per atom typically came out 2% larger in volume than in r²SCAN+rVV10, and others 3% smaller. So this cell and its energy may be false.", "Magnetism: antiferromagnetic, with no net moment. Spins are parallel out to 3.03 Å, and opposed in all of the Ni–Ni pairs at 4.58 Å and in none at 4.64 Å. The spins form alternating (100) layers, 4.6 Å apart. The moments within atomic spheres, whose radii are about 0.4 of each atom's shortest bond and so grow with it, are Ni ±1.51, O1 ±0.07 μB.", "This is the lowest state found from 13 collinear starts. On the structure relaxed from parallel spins, rougher runs with fewer k-points give the states these energies in meV per Ni, by the share of Ni–Ni pairs that are opposed: this order (none at 3.03 Å, all at 4.58 Å and none at 4.64 Å), −31; none at 3.03 Å, none at 4.58 Å and all at 4.64 Å, −18.2; half at 3.03 Å, all at 4.58 Å and half at 4.64 Å, −17.0; half at 3.03 Å, none at 4.58 Å and half at 4.64 Å, −15.1; all at 3.03 Å, none at 4.58 Å and all at 4.64 Å, −13.5; parallel, 0. With the full k-points, and relaxed only where that promised a gain, this state lies 31 meV per Ni below parallel spins. This order promised next to none, so its structure is the one to which the parallel start relaxed. The list leaves out further states, from −15.0 up.", "Band gap (revPBE+D3): 1.19 eV, indirect. The least direct gap is 1.29 eV. That is in the zone of the magnetic cell, which is twice as large as the crystal's primitive cell and folds its bands."], "on_the_method": {"caveats": ["D3's coefficients for Ni aren't steady in this crystal. As its lengths go from 85% to 102%, their change moves D3's energy by 15.5 meV per atom, by the program s-dftd3. In our tests of HSE06+D3, crystals in which it moved by over 8 meV per atom typically came out 2% larger in volume than in r²SCAN+rVV10, and others 3% smaller. So this cell and its energy may be false.", "D3's coefficients change steeply with this crystal's size, which may have given it a false cell, energy, modulus or magnetic order."]}}, "run_times": {"this_calculation": ["revPBE+D3 single point, 14 runs: from 4 s (12 atoms, 90 k-points, light settings) to 40 s (12 atoms, 300 k-points, spin-polarised) on 4 vCPUs (Intel Xeon), summing to 3.8 min.", "revPBE+D3 single point, 6 runs (spin-polarised): from 11 s (24 atoms, 48 k-points, light settings) to 39 s (12 atoms, 384 k-points) on 16 vCPUs (Intel Xeon), summing to 1.9 min.", "revPBE+D3 relaxation (12 atoms, 144 k-points, spin-polarised, 8 steps): 40 s on 16 vCPUs (Intel Xeon).", "revPBE+D3 single point with band energies, 3 runs (24 atoms, 150 k-points, spin-polarised): from 36 s (bands at 15 k-points) to 76 s (bands at 41 k-points) on 16 vCPUs (Intel Xeon), summing to 2.6 min.", "s-dftd3, D3 dispersion energies at several volumes (12 atoms): 1 s on 4 vCPUs (AMD EPYC).", "Together these used 98 vCPU-minutes."]}}